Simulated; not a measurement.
{"film": "amorphous Zn₂SiO₄", "guest": "Ta", "charge": "+1", "method": "Plane-wave PAW DFT in our DFT code, at Γ, in fixed periodic cells with one added atom of the guest. Many starts were proposed by a learned potential, and r²SCAN found every structure here, with a cutoff of 330 eV, coarse grids and a held total spin. Energies are single points at those structures, with a free spin and the program's search for lower electronic states, in r²SCAN, r²SCAN+rVV10 and PBEsol at 570 eV, and in HSE06 and DD-PBE0 at 510 eV. (The cutoffs are smooth, and the program's warnings quote their upper ends, 10% higher.) Another method may prefer another site, spin or path than r²SCAN's. DD-PBE0 is PBE0 with 1/ε∞ of exact exchange, here 0.32. A full shell with a wide gap was tested for a magnetic state only in r²SCAN. There is no spin–orbit coupling, and no thermal or zero-point term. A cell's highest filled and lowest empty Kohn–Sham levels are given where they lie at the guest, shifted for its images, which can put them outside the gap.", "cells": "The film is modelled by 5 periodic cells, with no surface, which were chosen from 8 for a low energy and a wide gap. They were quenched from the melt, with springs to keep hot anions from pairing: 5 by the learned potential NEP89, under 1 GPa, at a median of about 8 K/ps. The learned potential PET-MAD-S 1.6 then annealed each briefly and kept whichever of 320 or more local disturbances lowered it, and r²SCAN+rVV10 relaxed it to zero stress. This record uses 2 of them.", "check_against_measurements": "This film and charge haven't been checked. In the method's main check, which it missed, singly charged ions' barriers in SiO₂ and As₂Se₃ were about a quarter too low. Six looser comparisons were from 56% too low to 31% too high, and four disputed or doubtful measurements were missed by factors of 2 to 9.", "known_errors": "Cells' barriers scatter by a median 21% of their mean. A missed chain leaves a barrier too high, and a missed site too low. Searched twice as hard from another seed, 11 barriers under 2.8 eV moved by a mean of 7% (37% at worst). Higher ones are usually too high: 11 moved by a mean of 12% (39% at worst), mostly downwards. The RPA, at r²SCAN's structures, differed from 113 full shells' barriers by a mean of 4%, and VASP's r²SCAN from 14 barriers by 1%. In cells four times as large, 9 barriers at charge +1 moved by a mean of 1.4%, and 3 other saddles weren't found again. Real films have rarer and deeper traps, and other defects, than a few small cells do.", "film_alone": {"atoms_in_a_cell": {"O": 64, "Si": 16, "Zn": 32}, "density_g_per_cm3": 4.56, "r²SCAN_permittivity_at_Γ_as_a_median_of_three_cells": {"static": 9.92, "optical": 3.15}, "gap_at_Γ_eV": {"r²SCAN": 2.85, "r²SCAN+rVV10": 2.79, "PBEsol": 2.27, "HSE06": 4.15, "DD-PBE0": 5.62}}, "definitions": "A cell's barrier is the highest top on the lowest chain of hops found that takes the guest from its lowest site to a site at least 10 Å away, and counts from the lowest site. The search, in r²SCAN, pulled the guest from the low sites in many directions, ran elastic bands between some of them, converged the saddles that mattered, and relaxed to both sides of each. The other methods were run only at the first site and r²SCAN's one or two highest tops, so they can miss their own highest. It's that atom's own barrier, with no field and no other defect. The charge is the whole cell's, and the barrier has no correction for its images. The film's strain energy is that of its atoms as they stand, with the guest taken away, over the untouched film. Its lasting change compares the last site with the first, each emptied and relaxed. Two of the film's atoms count as bonded up to 0.33 Å over their covalent radii's sum, unless both are Si, Ge, B or P and they share two or more N, O or C neighbours. A bond is listed as broken or made only if their distance also changes by over 0.5 Å, and a metal's contacts with metals, Si or Ge aren't listed.", "this_charge's_mean_energy_over_the_stablest_at_mid-gap_eV": {"r²SCAN": 1.38, "HSE06": 2.17}, "mean_barrier_eV": {"r²SCAN": 5.53, "r²SCAN+rVV10": 5.51, "PBEsol": 5.03, "HSE06": 5.59, "DD-PBE0": 5.69}, "methods_spread_percent_of_r²SCAN's": 12, "methods_agree_on_the_cells'_order": true, "rates": {"about": "log₁₀ of the rate a second of such a move, from each method's mean barrier, with an assumed prefactor of 10¹³ a second, no field, and the film and the charge unchanged. An error of 0.2 eV is 1.5 powers of ten at 400 °C.", "100 °C": {"r²SCAN": -61.7, "r²SCAN+rVV10": -61.4, "PBEsol": -54.9, "HSE06": -62.5, "DD-PBE0": -63.8, "r²SCAN's_slowest_and_fastest_cells": [-64.7, -58.8]}, "400 °C": {"r²SCAN": -28.4, "r²SCAN+rVV10": -28.3, "PBEsol": -24.7, "HSE06": -28.9, "DD-PBE0": -29.6, "r²SCAN's_slowest_and_fastest_cells": [-30.1, -26.8]}}, "by_cell": {"cell 1": {"search": "264 pulls and 14 bands met 253 sites and 13 converged saddles, in 18,709 force calls, of which the last 4,668 gained little or nothing.", "barrier_eV": {"r²SCAN": 5.75, "r²SCAN+rVV10": 5.77, "PBEsol": 5.22, "HSE06": 5.69, "DD-PBE0": 5.7}, "r²SCAN": {"lowest_site": {"film's_bonds_changed": {"broken": {"Zn–O": 46}, "made": {"Zn–O": 29}}, "neighbours_Å": "O 1.85, O 1.89, O 2.02, O 2.03, O 2.04, O 2.26", "guest's_Bader_charge_e": 3.03, "cell's_moment_μB": 0, "film's_strain_energy_eV": 15.15, "atoms_within_3.6_Å_of_the_guest_xyz": "O -0.53 0.94 -1.51; O 0.78 -1.46 -0.90; O -0.06 1.26 1.58; O 1.94 0.56 0.23; O -1.98 -0.25 0.43; O 0.12 -1.45 1.73; Zn 2.27 -1.27 1.79; Zn -1.01 0.17 3.01; Zn -1.05 -0.26 -3.07; O -1.91 -2.04 -1.77; Si 3.12 1.12 -0.72; Si -3.24 0.76 0.72; Zn -1.26 2.84 1.44; Zn -2.70 -2.13 -0.02; Si 1.82 -2.58 -1.51; Zn 1.56 1.83 2.57"}, "highest_top": {"distance_from_the_lowest_site_Å": 4.7, "film's_bonds_changed_since_then": {"broken": {"Zn–O": 29}, "made": {"Zn–O": 36}}, "neighbours_Å": "O 1.92, O 1.93, O 1.97, O 1.99, O 2.03, Zn 2.97", "guest's_Bader_charge_e": 2.79, "cell's_moment_μB": 0, "lowest_empty_level": {"over_the_film's_valence_edge_eV": 2.91, "share_on_the_guest": 0.4}, "film's_strain_energy_eV": 16.94, "atoms_within_3.6_Å_of_the_guest_xyz": "O -0.63 -1.69 -0.66; O -1.08 0.13 1.59; O 0.81 1.68 0.63; O 1.32 -1.22 0.85; O 0.88 0.83 -1.63; Si 1.45 2.21 -0.78; Zn -1.94 2.20 -0.45; Si -1.38 1.47 2.49; Zn -1.08 1.34 -2.75; Zn 1.87 -2.61 -0.58; Si 1.82 -1.32 2.43; O 1.88 -1.69 -2.29; Zn -3.18 -1.55 0.14; O -1.88 2.62 1.47; Si -0.75 -3.21 -1.34; Zn -1.08 -1.87 2.85"}, "hops": [{"top_eV": 3.76, "top_is": "the highest point of a pull or a band, as no saddle converged", "neighbours_at_the_top_Å": "O 1.84, O 1.88, O 1.96, O 1.98, O 1.99, O 2.61", "next_site_eV": 0.65, "neighbours_there_Å": "O 1.86, O 1.89, O 1.94, O 2.04, O 2.10, O 2.13", "guest_moves_Å": 3.1, "film's_largest_move_Å": 4.5, "lesser_sites_passed": 7}, {"top_eV": 2.61, "neighbours_at_the_top_Å": "O 1.85, O 1.88, O 2.01, O 2.04, O 2.12, O 2.13", "next_site_eV": 1.41, "neighbours_there_Å": "O 1.85, O 1.89, O 2.08, O 2.08, O 2.08, O 2.10", "guest_moves_Å": 0.3, "film's_largest_move_Å": 1.5}, {"top_eV": 4.48, "neighbours_at_the_top_Å": "O 1.97, O 2.04, O 2.12, O 2.17, O 2.25, O 2.29, O 2.50, Zn 2.53", "next_site_eV": 3.33, "neighbours_there_Å": "O 1.93, O 1.99, O 2.03, O 2.12, O 2.19, O 2.51, Zn 2.62", "guest_moves_Å": 2.3, "film's_largest_move_Å": 2.0, "lesser_sites_passed": 3}, {"top_eV": 5.75, "neighbours_at_the_top_Å": "O 1.92, O 1.93, O 1.97, O 1.99, O 2.03, Zn 2.97", "next_site_eV": 1.88, "neighbours_there_Å": "O 1.84, O 1.91, O 2.02, O 2.24, O 2.29, O 2.40, Zn 2.59", "guest_moves_Å": 3.0, "film's_largest_move_Å": 5.9, "lesser_sites_passed": 7}, {"top_eV": 4.76, "neighbours_at_the_top_Å": "O 1.91, O 1.96, O 2.05, O 2.22, O 2.33, O 2.39, Zn 2.59", "next_site_eV": 2.57, "neighbours_there_Å": "O 1.95, O 1.99, O 2.03, O 2.12, O 2.23, O 2.40, O 2.45", "guest_moves_Å": 3.1, "film's_largest_move_Å": 4.3, "lesser_sites_passed": 5}, {"top_eV": 4.13, "top_is": "the highest point of a pull or a band, as no saddle converged", "neighbours_at_the_top_Å": "O 1.89, O 1.91, O 1.94, O 2.19, O 2.65, Zn 3.22", "next_site_eV": 2.36, "neighbours_there_Å": "O 1.91, O 1.92, O 1.94, O 1.95, O 2.58, Zn 3.02", "guest_moves_Å": 1.9, "film's_largest_move_Å": 1.1}], "film's_bonds_changed_at_the_end": {"broken": {"Zn–O": 25}, "made": {"Zn–O": 33}}, "lasting_change_in_the_film_eV": -0.99}}, "cell 2": {"search": "476 pulls (29 of them drawing together atoms of the film that had lost a bond) and 17 bands met 417 sites and 29 converged saddles, in 33,634 force calls, of which the last 6,834 gained little or nothing.", "barrier_eV": {"r²SCAN": 5.31, "r²SCAN+rVV10": 5.25, "PBEsol": 4.84, "HSE06": 5.49, "DD-PBE0": 5.68}, "r²SCAN": {"lowest_site": {"film's_bonds_changed": {"broken": {"Zn–O": 45, "Si–O": 2}, "made": {"Si–O": 2, "Zn–O": 33}}, "neighbours_Å": "O 1.86, O 1.90, O 2.00, O 2.01, O 2.05, O 2.09", "guest's_Bader_charge_e": 3.07, "cell's_moment_μB": 0, "film's_strain_energy_eV": 13.78, "atoms_within_3.6_Å_of_the_guest_xyz": "O -0.77 -1.64 0.41; O -1.22 0.30 -1.42; O -1.24 1.01 1.19; O 1.49 -0.23 -1.32; O 1.29 -0.53 1.51; O 0.92 1.83 0.41; Si -0.20 2.25 1.53; Zn 2.68 -1.09 0.03; Si -1.92 -0.34 -2.75; Si -1.59 -2.86 1.15; Zn -3.18 1.45 0.30; O 2.00 -2.90 -0.14; Si 1.58 -0.91 3.09"}, "highest_top": {"distance_from_the_lowest_site_Å": 4.6, "film's_bonds_changed_since_then": {"broken": {"Zn–O": 20}, "made": {"Zn–O": 18, "Si–O": 1}}, "neighbours_Å": "O 1.83, O 1.86, O 1.87, O 2.06, O 2.21", "guest's_Bader_charge_e": 2.96, "cell's_moment_μB": 0, "film's_strain_energy_eV": 16.6, "atoms_within_3.6_Å_of_the_guest_xyz": "O 1.69 0.03 0.68; O -1.09 1.23 0.88; O -0.54 0.48 -1.73; O -0.51 -1.56 1.25; O 0.45 -1.97 -0.89; Si -0.20 -2.96 0.31; O 1.71 2.43 -0.35; Zn -2.29 -0.76 1.98; Si 2.68 -0.58 1.86; Si 1.33 -2.02 -2.32; Si -1.55 2.90 0.66; O 2.65 -1.14 -1.99; O -3.17 -1.56 0.50"}, "hops": [{"top_eV": 3.59, "top_is": "the highest point of a pull or a band, as no saddle converged", "neighbours_at_the_top_Å": "O 1.87, O 1.96, O 1.99, O 1.99, O 2.20, O 2.44, O 2.71", "next_site_eV": 1.59, "neighbours_there_Å": "O 1.87, O 1.89, O 1.98, O 2.01, O 2.08, O 2.17", "guest_moves_Å": 2.2, "film's_largest_move_Å": 2.3, "lesser_sites_passed": 4}, {"top_eV": 5.31, "top_is": "the highest point of a pull or a band, as no saddle converged", "neighbours_at_the_top_Å": "O 1.83, O 1.86, O 1.87, O 2.06, O 2.21", "next_site_eV": 0.21, "neighbours_there_Å": "O 1.92, O 1.94, O 1.99, O 1.99, O 2.09, O 2.13, O 2.92", "guest_moves_Å": 2.9, "film's_largest_move_Å": 3.6, "lesser_sites_passed": 7}, {"top_eV": 5.07, "neighbours_at_the_top_Å": "O 1.81, O 1.86, O 2.03, O 2.20, O 2.23, O 2.31", "next_site_eV": 0.97, "neighbours_there_Å": "O 1.80, O 1.84, O 1.96, O 2.00, O 2.17", "guest_moves_Å": 4.4, "film's_largest_move_Å": 3.3, "lesser_sites_passed": 8}, {"top_eV": 4.4, "top_is": "the highest point of a pull or a band, as no saddle converged", "neighbours_at_the_top_Å": "O 1.78, O 1.87, O 1.95, O 1.99, O 2.40", "next_site_eV": 2.53, "neighbours_there_Å": "O 1.80, O 1.85, O 1.87, O 1.91", "guest_moves_Å": 1.9, "film's_largest_move_Å": 2.0, "lesser_sites_passed": 2}, {"top_eV": 4.37, "top_is": "the highest point of a pull or a band, as no saddle converged", "neighbours_at_the_top_Å": "O 1.86, O 1.90, O 1.99, O 2.08, O 2.12, O 2.67, O 2.80", "next_site_eV": 1.88, "neighbours_there_Å": "O 1.77, O 1.88, O 2.03, O 2.12, O 2.20, O 2.38", "guest_moves_Å": 1.8, "film's_largest_move_Å": 1.0}, {"top_eV": 4.74, "top_is": "the highest point of a pull or a band, as no saddle converged", "neighbours_at_the_top_Å": "O 1.83, O 1.90, O 1.93, O 2.02, O 2.13, O 2.93, O 2.95", "next_site_eV": 3.72, "neighbours_there_Å": "O 1.86, O 1.92, O 1.94, O 1.99, O 2.03, O 2.33", "guest_moves_Å": 4.0, "film's_largest_move_Å": 2.5, "lesser_sites_passed": 2}], "film's_bonds_changed_at_the_end": {"broken": {"Zn–O": 37}, "made": {"Zn–O": 35, "Si–O": 1}}, "lasting_change_in_the_film_eV": 2.0}}}, "doubts": ["Some of these results are doubtful; see the notes after them."], "notes_on_the_results": {"doubts": ["At the highest top in cell 1, in PBEsol, an electron lies in the film, away from the guest.", "In the single step over the highest top in cell 1, one of the film's atoms moves 2.4 Å, and the guest only 0.2 Å. That may be what frees the guest, or a lower chain may avoid it.", "At the highest top in cell 2, in r²SCAN, r²SCAN+rVV10, PBEsol and HSE06, an electron lies in the film, away from the guest.", "The highest top in cell 2 is the highest point of a pull or a band, as no saddle converged, so it's rough.", "In cell 2 the guest leaves the film damaged, so a lower way probably exists, which may be a collective one."]}, "run_times": ["further relaxations at one charge, in r²SCAN at the searches' cutoff, in our DFT code, 2 runs (113 atoms): 94 to 111 s each on one H100.", "a stretch of the search for hops, in r²SCAN at the searches' cutoff, in our DFT code, 4 runs (113 atoms): 472 to 3,461 s each on one H100.", "searches for saddles and their ends with a learned potential, and not DFT, 4 runs (113 atoms): 832 to 1,020 s each on one shared H100.", "single points in r²SCAN, with the search for lower states, in our DFT code, 8 runs (112 to 113 atoms): 145 to 1,232 s each on 8 vCPUs (AMD EPYC 9755).", "single points in r²SCAN, then r²SCAN+rVV10, then PBEsol, with the search for lower states, in our DFT code, 4 runs (113 atoms): 199 to 270 s each on 8 vCPUs (AMD EPYC 9755).", "single points in HSE06, then DD-PBE0, with the search for lower states, in our DFT code, 4 runs (113 atoms): 36 to 47 s each on one H100.", "relaxations of the film with the guest taken out, in r²SCAN at the searches' cutoff, in our DFT code, 2 runs (112 atoms): 811 to 1,183 s each on 4 vCPUs (AMD EPYC 9755)."]}